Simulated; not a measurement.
{"formula": "CrAsO4", "space_group": "Pnma", "property": "magnetic ordering temperature, exchange couplings and magnons", "method": {"name": "r²SCAN+U (U = 1 eV on Cr) fit to collinear orders' energies, with a classical Monte Carlo", "program": "The DFT code and UppASD 6.0.2", "known_error": "On oxides and fluorides with a U it was mostly too low, and came within a quarter of the measured ordering temperature for 7 of 9 in our first test but only 1 of 11 in a second, where it gave 0.1 to 2 times the measured one, and it was far too high for a ferromagnetic iodide."}, "notes": ["These values belong to the calculated collinear order, which may well not be the real one, and another order would have others.", "The couplings are from the energies of collinear orders, with the relaxed crystal held. 15 runs were made, in cells of up to 48 atoms. The k-meshes have 18 to 36 points.", "The model leaves out anisotropy, which can hold a collinear order against a small gain.", "The Curie–Weiss temperature is much rougher than an ordering temperature, and can have the wrong sign where couplings compete.", "A coupling's neighbours are the number of such pairs that an atom of its first site has, on average.", "With the same couplings, quantum spins S would have mean-field and Curie–Weiss temperatures (S + 1)/S times as large as these classical ones.", "With a U the couplings and magnons may still be too strong. Classical spins order too low, which can hide that in the temperature.", "The remaining notes are on the crystal's structure and ground state.", "A real form can lie above another if it is made at high pressure or temperature. DFT can also misrank two forms, as r²SCAN puts rutile above anatase, and hcp Co above bcc.", "In our tests on oxides, the gap in r²SCAN with a U missed measured ones by 0.5 eV on average, and was about as often too wide as too narrow.", "r²SCAN+U can choose the wrong magnetic order, or give one to a crystal that really has none."], "caution": "Some of these results are doubtful; see the notes after them.", "structure": {"cell": {"a": 8.991, "b": 6.28, "c": 4.778}, "sites": [["Cr", "4a", 0, 0, 0], ["As", "4c", 0.1807, 0.25, 0.4775], ["O", "4c", 0.1144, 0.25, 0.8164], ["O", "4c", 0.3706, 0.25, 0.4126], ["O", "8d", 0.1253, 0.0246, 0.3269]], "relaxed_in": "r²SCAN+U (U = 1 eV on Cr)", "starting_structure": "a calculated one from the Materials Project"}, "values": {"curie_temperature_K": null, "mean_field_temperature_K": null, "curie_weiss_temperature_K": 11, "model_keeps_the_order": false, "magnon_bandwidth_meV": null, "mean_spins_with_what_they_induce_μB": {"Cr": 3.0}, "chief_couplings": [{"pair": "Cr–Cr", "distance_Å": 3.14, "neighbours": 2, "J_meV": 1.09}, {"pair": "Cr–Cr", "distance_Å": 4.78, "neighbours": 2, "J_meV": -0.32}, {"pair": "Cr–Cr", "distance_Å": 5.09, "neighbours": 4, "J_meV": 0.18}, {"pair": "Cr–Cr", "distance_Å": 5.72, "neighbours": 4, "J_meV": -0.22}, {"pair": "Cr–Cr", "distance_Å": 5.98, "neighbours": 4, "J_meV": 0.26}, {"pair": "Cr–Cr", "distance_Å": 5.98, "neighbours": 4, "J_meV": 0.17}, {"pair": "Cr–Cr", "distance_Å": 6.28, "neighbours": 2, "J_meV": -0.06}]}, "ground_state": {"method": "r²SCAN+U", "program": "dft", "energy_above_hull_meV_per_atom": 19, "magnetic_order": "ferromagnetic", "kind_of_order_is_decided_in_this_method": false}, "notes_on_the_results": {"notes": ["They are fitted to E = −Σ J e·e over pairs of unit vectors, so a positive J favours parallel spins. There are 7 couplings, out to 6.3 Å, which take in those of longer bonds. The fit misses the energies by 0.01 meV per spin, where those energies span 3.3 meV per spin. One of the orders lies 0.29 meV per spin below the calculated order.", "All of one atom's couplings add up to: Cr +2.96 meV.", "Cooled in UppASD, the model ends in a spiral with a period of about 13 Å, 0.54 meV per spin below this order. That gain is 26.7% of the cooled state's energy. In that state the Cr–Cr pairs at 4.78 Å that are parallel in this order have a mean cosine of −0.71, and the Cr–Cr pairs at 5.72 Å that are parallel in this order have a mean cosine of −0.71.", "In a classical Monte Carlo (UppASD) the cooled state orders at 9.5 K, against 16 K in mean field. Since that state isn't the collinear order that was calculated, neither of its temperatures is given as a value.", "The remaining notes are on the crystal's structure and ground state.", "The crystal lies 19 meV per atom above another structure of this formula, one from our own calculations in space group Pbcn.", "The magnetic order is undecided, since the lowest states are too close to rank with confidence.", "The gap depends on the order: in r²SCAN+U and on the same k-points, another state, with opposed spins and no net moment, has a gap that is 0.28 eV wider."]}, "run_times": {"this_property": ["r²SCAN+U single point, 4 runs (24 atoms, 36 k-points, spin-polarised): 21 to 32 s each on 4 vCPUs (AMD EPYC), summing to 1.8 min.", "r²SCAN+U single point, 11 runs (48 atoms, spin-polarised): from 21 s (3×3×3 k-mesh) to 87 s (18 k-points) on 16 vCPUs, summing to 8.4 min.", "UppASD, classical Heisenberg Monte Carlo temperature scan with the model's ground state (4 spins and 44 couplings per cell, supercells of some thousands of spins): 43 s on 16 vCPUs (AMD EPYC).", "Together these used 2.6 vCPU-hours."]}}